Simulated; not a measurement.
{"formula": "Rh4Ir2Pt3", "space_group": "C2/m", "property": "electric field gradients and quadrupole couplings", "method": {"name": "r²SCAN", "program": "dft", "known_error": "These runs use's own PAW data, which differ from the ground state's."}, "notes": ["The gradients are for atoms at rest. Vzz is the tensor's principal value of largest size. A coupling is the size of eQVzz/h, for the isotope's tabulated quadrupole moment Q (Stone, IAEA, INDC(NDS)-0833, 2021). A site's number counts its element's sites in the structure's order.", "Spin–orbit coupling is left out, which can move the gradients at and beside Ir and Pt. In our tests it moved some heavy elements' by next to nothing, and Bi's in Bi₂Se₃ by over half."], "caution": "Some of these results are doubtful; see the notes after them.", "values": {"sites": {"Rh1": {"Vzz_1e21_V_per_m2": -0.9, "asymmetry": 0.56}, "Rh2": {"Vzz_1e21_V_per_m2": 1.03, "asymmetry": 0.58}, "Ir": {"Vzz_1e21_V_per_m2": -1.7, "asymmetry": 0.49, "Vzz_axis": "at 47° to its shortest bond (to Ir)", "isotope": "191Ir", "quadrupole_coupling_size_MHz": 33.6, "highest_NQR_line_MHz": 17.5}, "Pt1": {"Vzz_1e21_V_per_m2": 1.73, "asymmetry": 0.39}, "Pt2": {"Vzz_1e21_V_per_m2": 1.0, "asymmetry": 0.45}}}, "structure": {"cell": {"a": 11.588, "b": 3.849, "c": 6.106, "beta": 108.57}, "sites": [["Rh", "4i", 0.2217, 0, 0.3298], ["Rh", "4i", 0.4428, 0, 0.6713], ["Ir", "4i", 0.3304, 0, 0.0014], ["Pt", "2a", 0, 0, 0], ["Pt", "4i", 0.1125, 0, 0.6641]], "relaxed_in": "r²SCAN", "starting_structure": "a calculated one from the Alexandria database"}, "ground_state": {"method": "r²SCAN", "program": "dft", "energy_above_hull_meV_per_atom": 44, "magnetic_order": "none"}, "notes_on_the_results": {"notes": ["At Ir, a coarser mesh of k-points changes the gradient by 5%.", "By Löwdin's projections in the DFT code, Ir's d orbitals hold 7.85 electrons, and dxy + dx²−y² − (dxz + dyz)/2 − dz² is −0.01, with z along the axis of Vzz. These counts move charge from anions to cations, so they compare only between sites with like neighbours, and to about 0.03 electron. A positive imbalance makes Vzz more positive, but uneven p orbitals, which aren't counted, often outweigh it.", "The gradient at Pt1 and Pt2 is what is left of large parts that cancel.", "The gradient at Ir is less sure than the known error says.", "At Rh1, Rh2, Pt1 and Pt2, a coarser mesh of k-points may change the gradient by up to a quarter, or by 0.04 × 10²¹ V/m² where it is small.", "We haven't compared a gradient at Pt1 and Pt2 with measurement, so the known error doesn't cover it."]}, "run_times": {"this_property": ["r²SCAN single point with electric field gradients (9 atoms, 3,402 k-points): 2.1 min on 16 vCPUs (Intel Xeon).", "r²SCAN single point with electric field gradients on a coarser k-mesh as a check (9 atoms, 1,617 k-points): 2.0 min on 4 vCPUs (Intel Xeon).", "r²SCAN single point (9 atoms, 784 k-points): 14 s on 16 vCPUs (AMD EPYC).", "Together these used 45 vCPU-minutes."]}}